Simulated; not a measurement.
{"formula": "BaMn(CO3)F2", "space_group": "P6_3/m", "property": "lattice thermal conductivity", "of": {"temperature_K": 600}, "method": {"name": "the phonons' Boltzmann equation with three-phonon, four-phonon and isotope scattering but none by spins, and wave-like tunnelling between branches, on forces from r²SCAN+U", "program": "The DFT code, phono3py 4.13 and FourPhonon 1.3, with our own scripts for the force constants", "known_error": "In our tests near 300 K, some in PBEsol, crystals that were too anharmonic for this method or had imaginary modes came out at 0.3 to 4 times the measured value."}, "notes": ["Wavevectors q are in the reciprocal axes of the conventional cell.", "The remaining notes are on the crystal's structure and ground state.", "In our tests on oxides of divalent Mn or Ni, the gap in r²SCAN with a U was mostly too narrow, by up to 1.8 eV.", "r²SCAN+U can choose the wrong magnetic order, or give one to a crystal that really has none."], "caution": "Some of these results are doubtful; see the notes after them.", "structure": {"cell": {"a": 4.916, "c": 9.856}, "sites": [["Ba", "2b", 0, 0, 0], ["Mn", "2c", "1/3", "2/3", 0.25], ["C", "2d", "2/3", "1/3", 0.25], ["O", "6h", 0.373, 0.128, 0.25], ["F", "4f", "1/3", "2/3", 0.042]], "relaxed_in": "r²SCAN+U (U = 1.7 eV on Mn)", "starting_structure": "a measured one from the Crystallography Open Database"}, "values": {"conductivity_W_per_m_K": null}, "ground_state": {"method": "r²SCAN+U", "program": "dft", "energy_above_hull_meV_per_atom": 7, "magnetic_order": "antiferromagnetic"}, "notes_on_the_results": {"notes": ["The conductivity isn't settled, since at 600 K the calculated widths of its phonons are on average 15.5% of their frequencies, counting none as over 100%, and we trust this perturbation theory only up to 8%. Without four-phonon scattering, whose calculated rates are unsure once they are so high, the mean width would be 8.9%. The fitted force constants give no imaginary phonon.", "The solution itself came to 0.93 W/(m K), as a mean over directions. That and the figures below may be far off, and count as no values. In our tests, crystals that were too anharmonic mostly came out at 0.4 to 0.9 times their measured conductivities, but CuI at 4 times. The force constants were fitted to the forces in 44 randomly displaced supercells, with Born charges found by perturbation theory with PBEsol+U, on the crystal as relaxed in that, with a U of 3.9 eV on Mn.", "By direction, the solution came to 0.95 W/(m K) in the plane of a and b, and 0.90 along c.", "The forces are those of the antiferromagnetic state that was calculated, at 0 K. Its spins then have less symmetry than the crystal, so the fit averages the force constants over their domains, and misses the harmonic forces by 0.6%. Heat that the spins carry is left out, and so is their scattering of phonons. That scattering would lower the lattice's part, above all where the spins are disordered. In our test at 300 K, MnF₂, MnO and MnTe, and NiO and Fe₂O₃ with a U, came out at 0.7 to 1.4 times their measured conductivities, but Cr₂O₃ at 3.4 times.", "The heat capacity is 2.84 MJ/(m³ K). In displacements as large as classical thermal motion's, the cubic forces are 21% of the harmonic ones. The strongest bonds set that figure, which says little of a loosely held atom. Over all the modes, most of which carry little heat, the phonons' widths are on average 15.5% of their frequencies, and would be 8.9% without four-phonon scattering. Four-phonon collisions make 26% of the scattering of those that carry the heat.", "Half of the heat is carried by phonons below 54 cm⁻¹, and nine tenths below 279, in a spectrum that reaches 1532 and whose widest gap runs from 1099 to 1458. Half is carried by free paths of over 2.8 nm, in modes that hold 0.94% of the heat capacity. Half is carried by phonons that are faster than 2.4 km/s, and half by those that live longer than 1.2 ps. These medians follow whichever modes still carry the heat, so more scattering can raise them.", "By frequency, in steps of 50 cm⁻¹ from zero, the shares of the heat are 41, 30, 6, 2, 5, 9, 1, 1 and 2%, with 3% above 450. By branch, counted from the lowest at each wavevector, the first 6 carry 16, 23, 18, 2, 9 and 3%, and the other 42 together 29%.", "These are the 8 modes with the largest shares of the heat on this mesh of 405 wavevectors, each with its number of equivalent wavevectors, its frequency, speed and lifetime, and their joint share: branch 3 at q = (1/9, 0, 1/5), ×12, 51 cm⁻¹, 4.3 km/s, 1.7 ps, 6.0%; branch 2 at q = (1/9, 0, 0), ×6, 23 cm⁻¹, 2.6 km/s, 6.5 ps, 5.2%; branch 3 at q = (0, 0, 1/5), ×2, 29 cm⁻¹, 4.2 km/s, 9.1 ps, 5.1%; branch 2 at q = (1/9, 0, 1/5), ×12, 29 cm⁻¹, 2.4 km/s, 4.1 ps, 4.6%; branch 3 at q = (1/9, 0, 0), ×6, 43 cm⁻¹, 4.5 km/s, 1.7 ps, 4.1%; branch 1 at q = (1/9, 0, 1/5), ×12, 28 cm⁻¹, 2.4 km/s, 2.9 ps, 3.1%; branch 5 at q = (1/9, 0, 2/5), ×12, 69 cm⁻¹, 3.7 km/s, 1.2 ps, 2.7%; branch 1 at q = (0, 0, 1/5), ×2, 18 cm⁻¹, 2.6 km/s, 12 ps, 2.6%. The modes nearest Γ also stand for the longer waves that the mesh misses, so their shares, and those of the lowest frequencies, depend on the mesh. The four-phonon rates are sampled at random, so the lifetime and share of a mode that is scattered mostly that way can be far off.", "It would be 31% higher without four-phonon scattering, the same with one isotope of each element, and the same by relaxation times. Tunnelling between modes gives 49% of it, or 0.45 W/(m K), which is left out of the shares of the heat above. Our own correction for the longest sound waves, which phono3py's mesh samples poorly, gives 7% of the conductivity. In grains of 100 nm, whose walls scatter every phonon, it is 0.90 W/(m K), or 97% as much. Of the heat in those grains, tunnelling aside, half is carried below 57 cm⁻¹ and nine tenths below 288, and the lowest three branches carry 54%. With the bulk crystal's tunnelling, the conductivity within such a grain is 0.93 W/(m K) along a, 0.93 along b and 0.84 along c. Tunnelling isn't calculated again for the mean values without four-phonon scattering, with one isotope of each element and in grains, but is held at 0.45 W/(m K).", "By the fitted force constants, the lowest optical mode at Γ is 69 cm⁻¹, moving the atoms mostly perpendicular to c, with 97% of its kinetic energy on Ba; and the lowest mode of the waves that double the cell, at M, is 41 cm⁻¹, with 35% of its kinetic energy on Ba, 32% on Mn and 24% on O.", "At 600 K its phonons are strongly damped. Heat then also shifts their frequencies, which is left out, and can change the value by a third or more.", "A separate calculation of its harmonic spectrum, by frozen waves, found no imaginary mode at its own wavevectors."]}, "run_times": {"this_property": ["Drawing of randomly displaced supercells: 3 s on 4 vCPUs (AMD EPYC).", "r²SCAN+U single point, 48 runs (spin-polarised): from 20 s (96 atoms, 3 k-points) to 87 s (128 atoms, 3 k-points) on 16 vCPUs, summing to 32 min.", "PBEsol+U single point (32 atoms, 24 k-points, spin-polarised): 23 s on 4 vCPUs (AMD EPYC).", "PBEsol+U single point (32 atoms, 108 k-points, spin-polarised): 18 s on 16 vCPUs (AMD EPYC).", "PBEsol+U relaxation (32 atoms, 24 k-points, spin-polarised, 6 steps): 15 s on 16 vCPUs (AMD EPYC).", "PBEsol+U single point with band energies, 3 runs (32 atoms, 108 k-points, spin-polarised): from 26 s (bands at 27 k-points) to 45 s (bands at 75 k-points) on 16 vCPUs (AMD EPYC), summing to 98 s.", "PBEsol+U DFPT permittivity and Born charges with their ground state (32 atoms, 24 k-points, spin-polarised): 2.9 min on 16 vCPUs (AMD EPYC).", "phono3py and FourPhonon, phonon Boltzmann transport with three-phonon scattering and randomly sampled four-phonon processes, after a fit of force constants to given forces (16 atoms, 405 three-phonon q-points): 2.8 min on 16 vCPUs (Intel Xeon).", "Together these used 11 vCPU-hours."]}}